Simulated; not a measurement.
{"material": "amorphous Zr₈₄Ti₁₁Hf₅ oxide", "family": "amorphous high-κ oxides", "design": {"base": "Zr", "second": "Hf", "second_percent": 5, "third": "Ti", "third_percent": 11, "fourth": null, "fourth_percent": 0, "nitrogen": 0}, "nominal_atomic_percent": {"Hf": 1.67, "O": 66.67, "Ti": 3.67, "Zr": 28.0}, "method": "One cell of this glass, which learned potentials quenched from the melt and DFT then relaxed. One cell's values scatter about the glass's. Springs kept the hot anions from pairing. So fast a quench leaves more disorder than a real glass has, and the composition may really crystallise or unmix. VASP then calculated the cells in r²SCAN+rVV10 at one k-point, without spin. A cell counts as relaxed if no force is over 0.15 eV/Å. A learned potential proposes how the ions follow a strain or a field, and directions in which it slides are pinned. That can leave one cell's modulus a fifth too high. The moduli are Voigt's averages, an upper bound. Neighbours are counted within 1.32 times the cation's usual distance to its three nearest anions, and their means are over the cations. The mean bond length averages each kind of bond's median. The formation energy is from the elements' crystals and molecules, whose runs had their own cutoff and k-meshes, with no correction. The electrons' responses are plain r²SCAN's. The spectrum is of independent electrons on a finer mesh, with the empty bands raised by HSE06's shift. Tauc's line is fitted where α is 30,000 to 200,000 per cm, and no gap is given where it ends well below the cells' lowest transitions. The index is at 633 nm, from ε∞ in a finite field, with that spectrum's dispersion.", "check_against_measurements": {"summary": "Against measurements on dense films and bulk glasses of oxides and oxynitrides, this method's mean error, and its root-mean-square error in a change, were: density 1% low and 5% (45 cases); Young's modulus 18% low and 21% (29 cases); index 1% high and 3% (34 cases); dielectric constant κ 3% low and 37% (76 cases); Tauc gap 13% low and 23% (31 cases, and 1 with no value). Over amorphous materials of all sorts, they were 1% high and 2% for 50 bond lengths, and 1% high and 13% for 53 coordination numbers. No formation energy or thermal conductivity was compared.", "properties": {"density": {"bar": "met", "least_change_taken_as_resolved": "12%"}, "Young's modulus": {"bar": "missed, with an error in a change of 21% (23% among films), against a bar of 11% and 64% for predicting no change", "least_change_taken_as_resolved": "26%"}, "refractive index": {"bar": "missed, with an error in a change of 4.1% among films, against a bar of 3.5% and 19% for predicting no change", "least_change_taken_as_resolved": "7%"}, "dielectric constant κ": {"bar": "missed, with an error in a change of 37% (45% among films), against a bar of 15% and 90% for predicting no change", "least_change_taken_as_resolved": "57%"}, "Tauc gap": {"bar": "missed, with an error in a change of 23%, against a bar of 9% and 39% for predicting no change", "least_change_taken_as_resolved": "26%"}, "mean bond length": {"bar": "missed, with an error in a change of 2.7% among films, against a bar of 2% and 22% for predicting no change", "least_change_taken_as_resolved": "4%"}, "mean coordination number": {"bar": "missed, with an error in a change of 13% (15% among films), against a bar of 10% and 69% for predicting no change", "least_change_taken_as_resolved": "17%"}}}, "known_limit": "In the comparison with measurements, five of nine films with much La or Zr had a calculated κ of 1.6 to 1.8 times the measured one, though two of LaLuO₃ had a third too little. So a rise in κ that comes from adding either may not be real.", "atoms_in_the_cell": {"Hf": 1, "O": 66, "Ti": 4, "Zr": 28}, "density_g_per_cm3": 5.455, "youngs_modulus_gpa": 136.847, "mean_coordination": 6.455, "mean_bond_length_angstrom": 2.124, "formation_energy_ev_per_atom": -3.615, "bulk_modulus_gpa": 140.247, "shear_modulus_gpa": 51.163, "failures": [], "structure_from_the_learned_potential": {"cubic_cell_side_angstrom": 10.676, "positions_angstrom": {"Hf": [[2.27, 0.342, 0.235]], "O": [[1.213, 1.863, 7.762], [7.442, 5.196, 3.845], [1.948, 7.183, 6.84], [7.396, 7.729, 6.21], [9.614, 6.836, 9.482], [7.781, 4.738, 6.516], [1.76, 10.527, 2.161], [5.032, 4.071, 4.883], [8.364, 3.618, 1.403], [8.547, 2.869, 4.404], [9.649, 7.008, 6.551], [7.165, 1.327, 2.848], [1.352, 7.298, 10.201], [8.062, 9.721, 2.236], [3.487, 0.833, 9.392], [2.826, 4.549, 1.621], [8.23, 6.285, 1.566], [8.676, 9.03, 10.078], [10.344, 4.835, 0.77], [2.755, 2.494, 3.896], [5.629, 9.623, 5.499], [4.04, 7.263, 9.196], [9.056, 9.59, 7.537], [6.376, 4.635, 0.434], [3.71, 2.65, 7.064], [0.777, 8.017, 4.853], [6.764, 1.705, 10.506], [3.45, 9.321, 0.254], [10.529, 10.163, 3.932], [2.367, 4.748, 5.14], [7.115, 6.242, 9.151], [8.903, 3.545, 9.431], [0.601, 9.982, 6.636], [9.726, 5.079, 4.881], [6.503, 7.869, 2.872], [1.235, 2.103, 10.465], [2.36, 7.514, 1.959], [5.201, 1.166, 4.396], [6.197, 3.839, 8.549], [10.279, 8.195, 1.506], [0.101, 2.078, 5.164], [3.72, 4.889, 8.182], [0.625, 5.778, 3.085], [8.252, 10.525, 4.861], [3.752, 1.405, 1.467], [8.95, 1.777, 7.272], [1.744, 4.758, 9.707], [2.889, 0.578, 5.626], [3.938, 9.353, 7.299], [5.914, 0.577, 8.211], [0.663, 9.981, 9.787], [5.403, 3.658, 2.57], [5.265, 6.841, 0.704], [9.059, 1.037, 9.649], [6.083, 9.762, 0.142], [6.274, 8.571, 8.323], [8.967, 7.651, 4.064], [0.588, 4.271, 6.762], [4.806, 9.949, 2.651], [4.454, 6.264, 3.133], [5.17, 6.392, 6.555], [6.338, 2.37, 6.36], [9.523, 0.874, 1.425], [2.838, 9.213, 4.074], [4.191, 3.536, 10.215], [10.521, 2.842, 2.572]], "Ti": [[10.466, 8.346, 10.365], [8.327, 7.929, 2.432], [5.576, 8.133, 6.699], [8.162, 6.129, 5.451]], "Zr": [[6.533, 2.813, 4.22], [3.494, 4.449, 3.484], [9.524, 3.389, 6.227], [1.047, 8.763, 2.965], [2.363, 6.423, 8.631], [9.517, 4.559, 2.818], [2.293, 9.187, 6.024], [6.542, 10.176, 3.706], [6.208, 5.696, 2.258], [9.452, 1.172, 3.464], [9.586, 9.1, 5.575], [4.76, 9.679, 9.379], [7.315, 2.137, 8.509], [7.873, 10.649, 0.375], [5.189, 4.287, 6.833], [9.955, 2.586, 0.436], [4.855, 0.794, 6.476], [8.254, 7.837, 8.267], [5.276, 2.594, 0.829], [0.78, 6.014, 5.397], [4.29, 8.143, 1.865], [5.255, 5.578, 9.677], [3.325, 0.554, 3.41], [10.428, 0.479, 8.177], [2.618, 3.012, 9.021], [1.439, 5.769, 1.08], [8.413, 5.193, 10.408], [1.905, 2.647, 5.798]]}}, "structure_relaxed_by_dft": {"cubic_cell_side_angstrom": 10.661, "positions_angstrom": {"Hf": [[2.269, 0.338, 0.235]], "O": [[1.217, 1.854, 7.738], [7.424, 5.187, 3.842], [1.964, 7.172, 6.813], [7.401, 7.744, 6.181], [9.601, 6.808, 9.481], [7.751, 4.722, 6.503], [1.739, 10.524, 2.156], [5.018, 4.058, 4.884], [8.347, 3.612, 1.393], [8.539, 2.878, 4.39], [9.631, 7.006, 6.554], [7.155, 1.332, 2.835], [1.355, 7.308, 10.179], [8.057, 9.711, 2.237], [3.474, 0.821, 9.365], [2.853, 4.579, 1.61], [8.204, 6.276, 1.56], [8.659, 8.997, 10.074], [10.324, 4.823, 0.771], [2.759, 2.498, 3.887], [5.612, 9.606, 5.481], [4.052, 7.286, 9.161], [9.046, 9.575, 7.54], [6.365, 4.627, 0.436], [3.71, 2.643, 7.054], [0.773, 8.01, 4.844], [6.744, 1.698, 10.493], [3.438, 9.306, 0.268], [10.508, 10.145, 3.933], [2.38, 4.746, 5.149], [7.1, 6.24, 9.14], [8.91, 3.537, 9.402], [0.597, 9.962, 6.629], [9.702, 5.087, 4.891], [6.489, 7.859, 2.872], [1.233, 2.105, 10.444], [2.345, 7.502, 1.955], [5.19, 1.166, 4.395], [6.193, 3.825, 8.551], [10.269, 8.166, 1.505], [0.097, 2.072, 5.154], [3.714, 4.898, 8.167], [0.636, 5.748, 3.094], [8.233, 10.511, 4.864], [3.743, 1.404, 1.459], [8.952, 1.771, 7.26], [1.754, 4.774, 9.717], [2.871, 0.574, 5.609], [3.934, 9.349, 7.283], [5.906, 0.562, 8.198], [0.65, 9.982, 9.791], [5.395, 3.665, 2.575], [5.226, 6.825, 0.711], [9.022, 1.023, 9.631], [6.076, 9.724, 0.136], [6.277, 8.569, 8.293], [8.949, 7.632, 4.051], [0.595, 4.262, 6.758], [4.811, 9.951, 2.634], [4.451, 6.27, 3.159], [5.203, 6.368, 6.561], [6.34, 2.357, 6.355], [9.512, 0.87, 1.423], [2.847, 9.191, 4.048], [4.181, 3.51, 10.188], [10.514, 2.835, 2.564]], "Ti": [[10.451, 8.333, 10.352], [8.319, 7.918, 2.421], [5.573, 8.126, 6.681], [8.128, 6.119, 5.442]], "Zr": [[6.522, 2.809, 4.219], [3.484, 4.445, 3.486], [9.511, 3.385, 6.217], [1.042, 8.753, 2.956], [2.369, 6.428, 8.611], [9.505, 4.543, 2.822], [2.287, 9.173, 6.002], [6.534, 10.159, 3.699], [6.193, 5.696, 2.256], [9.447, 1.166, 3.464], [9.561, 9.076, 5.575], [4.74, 9.649, 9.363], [7.297, 2.117, 8.488], [7.853, 10.633, 0.377], [5.196, 4.283, 6.831], [9.944, 2.579, 0.432], [4.835, 0.796, 6.473], [8.248, 7.819, 8.263], [5.273, 2.599, 0.831], [0.789, 6.004, 5.385], [4.276, 8.131, 1.897], [5.251, 5.582, 9.666], [3.319, 0.561, 3.391], [10.41, 0.475, 8.165], [2.605, 3.009, 9.013], [1.435, 5.763, 1.06], [8.408, 5.172, 10.391], [1.906, 2.639, 5.795]]}}, "run_times": ["melt and quench on the learned potential PET-MAD-S 1.6 (with VASP's single points, to correct its pressure), 6 runs (99 to 102 atoms): 6,839 to 10,862 s each on 4 vCPUs (AMD EPYC).", "r²SCAN+rVV10 relaxation in VASP, 6 runs (99 to 102 atoms): 429 to 1,232 s each on 16 vCPUs (AMD EPYC).", "r²SCAN response to a field in VASP, 4 runs (99 to 102 atoms): 1,987 to 3,108 s each on 16 vCPUs (AMD EPYC, Intel Xeon).", "r²SCAN+rVV10 force constants in VASP, 4 runs (99 to 102 atoms): 412 to 1,106 s each on 16 vCPUs (AMD EPYC).", "r²SCAN+rVV10 elastic constants in VASP, 6 runs (99 to 102 atoms): 985 to 1,705 s each on 16 vCPUs (AMD EPYC).", "HSE06 levels in VASP, 4 runs (99 to 102 atoms): 305 to 394 s each on 16 vCPUs (AMD EPYC).", "r²SCAN optical spectrum in VASP, 4 runs (99 to 102 atoms): 831 to 2,528 s each on 16 vCPUs (AMD EPYC, Intel Xeon)."]}